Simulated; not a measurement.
{"formula": "ReB2", "space_group": "P6_3/mmc", "property": "formation and cohesive energy", "units": {"formation energy": "eV per atom", "cohesive energy": "eV per atom"}, "notes": ["The measured volume is a single paper's, mostly at room temperature, and other papers' can differ from it by 1 or 2%.", "These energies are for 0 K, without zero-point motion, and without spin–orbit coupling unless their method names it.", "The starting structure is a measured one from the Crystallography Open Database, with 6 atoms in the primitive cell.", "A method without structure_from relaxed the crystal itself. Its time sums all of its runs on this crystal, with any search of magnetic orders. A method with structure_from starts from that ground state, whose runs its time leaves out, and so does one with relaxed_again_from, which then relaxes the crystal by its own method. Runs on elements and free atoms, which many crystals share, are mostly left out too. Machines differ, so like runs' times can differ severalfold. K-points are counted before symmetry."], "calculated": {"learned potentials": [{"method": "MACE-MPA-0 (a learned potential that was trained on PBE), at its own relaxed structure and not DFT's", "program": "UPET 0.3.1; MACE 0.3.16; ASE 3.30", "values": {"formation energy": -0.441}, "vCPU_hours": 0.22, "longest_run": "The learned potentials MACE-MPA-0, PET-MAD, PET-OMat and PET-OMATPES, relaxation in each (6 atoms): 31 s on 4 vCPUs (AMD EPYC)", "time_is_shared_with": ["PET-MAD", "PET-OMATPES", "PET-OMat"]}, {"method": "PET-MAD (a learned potential that was trained on r²SCAN), at its own relaxed structure and not DFT's", "program": "UPET 0.3.1; MACE 0.3.16; ASE 3.30", "values": {"formation energy": -0.481}, "vCPU_hours": 0.22, "longest_run": "The learned potentials MACE-MPA-0, PET-MAD, PET-OMat and PET-OMATPES, relaxation in each (6 atoms): 31 s on 4 vCPUs (AMD EPYC)", "time_is_shared_with": ["PET-OMATPES", "PET-OMat", "MACE-MPA-0"]}, {"method": "PET-OMat (a learned potential that was trained on PBE), at its own relaxed structure and not DFT's", "program": "UPET 0.3.1; MACE 0.3.16; ASE 3.30", "values": {"formation energy": -0.423}, "vCPU_hours": 0.22, "longest_run": "The learned potentials MACE-MPA-0, PET-MAD, PET-OMat and PET-OMATPES, relaxation in each (6 atoms): 31 s on 4 vCPUs (AMD EPYC)", "time_is_shared_with": ["PET-MAD", "PET-OMATPES", "MACE-MPA-0"]}, {"method": "PET-OMATPES (a learned potential that was trained on r²SCAN), at its own relaxed structure and not DFT's", "program": "UPET 0.3.1; MACE 0.3.16; ASE 3.30", "values": {"formation energy": -0.458}, "vCPU_hours": 0.22, "longest_run": "The learned potentials MACE-MPA-0, PET-MAD, PET-OMat and PET-OMATPES, relaxation in each (6 atoms): 31 s on 4 vCPUs (AMD EPYC)", "time_is_shared_with": ["PET-MAD", "PET-OMat", "MACE-MPA-0"]}], "the local density approximation": [{"method": "LDA", "program": "our DFT code", "notes": ["Its PAW files were made for PBE, and in tests two programs' LDA formation energies typically differed by 0.01 eV per atom, and by 0.02 in oxides."], "values": {"formation energy": -0.461}, "volume_above_measured_percent": -2.7, "vCPU_hours": 0.056, "longest_run": "Our DFT code, LDA relaxation (6 atoms, 845 k-points, 7 steps): 14 s on 4 vCPUs (AMD EPYC)"}], "GGAs": [{"method": "BLYP", "program": "our DFT code", "values": {"formation energy": -0.346}, "volume_above_measured_percent": 4.2, "vCPU_hours": 0.053, "longest_run": "Our DFT code, BLYP relaxation (6 atoms, 2,023 k-points, 5 steps): 11 s on 4 vCPUs (AMD EPYC)"}, {"method": "PBE", "program": "VASP 6.6.1", "values": {"formation energy": -0.431}, "volume_above_measured_percent": 1.0}, {"method": "PBE", "program": "our DFT code", "values": {"formation energy": -0.433}, "volume_above_measured_percent": 1.0, "vCPU_hours": 0.044, "longest_run": "Our DFT code, PBE relaxation (6 atoms, 845 k-points, 8 steps): 8 s on 4 vCPUs (Intel Xeon)"}, {"method": "PBEsol", "program": "our DFT code", "values": {"formation energy": -0.465}, "volume_above_measured_percent": -1.0, "vCPU_hours": 0.048, "longest_run": "Our DFT code, PBEsol relaxation (6 atoms, 845 k-points, 5 steps): 11 s on 4 vCPUs (AMD EPYC)"}, {"method": "revPBE", "program": "our DFT code", "values": {"formation energy": -0.428}, "volume_above_measured_percent": 1.9, "vCPU_hours": 0.052, "longest_run": "Our DFT code, revPBE relaxation (6 atoms, 845 k-points, 6 steps): 13 s on 4 vCPUs (AMD EPYC)"}, {"method": "RPBE", "program": "our DFT code", "values": {"formation energy": -0.426}, "volume_above_measured_percent": 2.2, "vCPU_hours": 0.059, "longest_run": "Our DFT code, RPBE relaxation (6 atoms, 845 k-points, 8 steps): 18 s on 4 vCPUs (AMD EPYC)"}], "GGAs with dispersion forces": [{"method": "BEEF-vdW", "program": "VASP 6.6.1", "values": {"formation energy": -0.421}, "volume_above_measured_percent": 1.0}, {"method": "optB86b-vdW", "program": "VASP 6.6.1", "values": {"formation energy": -0.426}, "volume_above_measured_percent": 0.6}, {"method": "optB88-vdW", "program": "VASP 6.6.1", "values": {"formation energy": -0.393}, "volume_above_measured_percent": 1.6}, {"method": "PBE+D3", "program": "our DFT code", "values": {"formation energy": -0.462}, "volume_above_measured_percent": -1.1, "vCPU_hours": 0.047, "longest_run": "Our DFT code, PBE+D3 relaxation (6 atoms, 845 k-points, 6 steps): 10 s on 4 vCPUs (Intel Xeon)"}, {"method": "rev-vdW-DF2", "program": "VASP 6.6.1", "values": {"formation energy": -0.426}, "volume_above_measured_percent": 0.5}, {"method": "revPBE+D3", "program": "our DFT code", "values": {"formation energy": -0.495}, "volume_above_measured_percent": -2.0, "vCPU_hours": 0.052, "longest_run": "Our DFT code, revPBE+D3 relaxation (6 atoms, 845 k-points, 6 steps): 15 s on 4 vCPUs (AMD EPYC)"}, {"method": "rVV10", "program": "VASP 6.6.1", "values": {"formation energy": -0.375}, "volume_above_measured_percent": 2.6}, {"method": "vdW-DF-cx", "program": "VASP 6.6.1", "values": {"formation energy": -0.443}, "volume_above_measured_percent": 0.1}, {"method": "vdW-DF2", "program": "VASP 6.6.1", "values": {"formation energy": -0.302}, "volume_above_measured_percent": 5.7}, {"method": "vdW-DF3-opt2", "program": "VASP 6.6.1", "values": {"formation energy": -0.428}, "volume_above_measured_percent": 0.3}, {"method": "BEEF-vdW, with its ensemble's spread", "program": "VASP 6.6.1", "relaxed_again_from": "r²SCAN", "uncertainty_of_the_calculation": {"formation energy": 0.07}, "values": {"formation energy": -0.421}}], "meta-GGAs": [{"method": "MS2", "program": "VASP 6.6.1", "values": {"formation energy": -0.34}, "volume_above_measured_percent": -1.2}, {"method": "revTPSS", "program": "VASP 6.6.1", "notes": ["In our tests this functional took one or more elements, which it isn't run on, to energies that seem too low by over 0.1 eV per atom. A compound could do the same."], "values": {"formation energy": -0.452}, "volume_above_measured_percent": -1.3}, {"method": "r²SCAN", "program": "our DFT code", "values": {"formation energy": -0.459, "cohesive energy": 7.1}, "volume_above_measured_percent": 0.0, "vCPU_hours": 0.079, "longest_run": "Our DFT code, r²SCAN relaxation (6 atoms, 845 k-points, 5 steps): 16 s on 4 vCPUs (AMD EPYC)"}, {"method": "r²SCAN", "program": "VASP 6.6.1", "values": {"formation energy": -0.459, "cohesive energy": 7.03}, "volume_above_measured_percent": -0.1, "notes_on_the_results": {"notes": ["With this program's PAW files, the cohesive energies of rhenium and some actinides lie 0.1 eV per atom or more from another program's."]}}, {"method": "r²SCAN", "program": "ABINIT 10.8.3", "values": {"formation energy": -0.46}, "volume_above_measured_percent": -0.1}, {"method": "r²SCAN+D3", "program": "our DFT code", "values": {"formation energy": -0.471}, "volume_above_measured_percent": -1.0, "vCPU_hours": 0.08, "longest_run": "Our DFT code, r²SCAN+D3 relaxation (6 atoms, 845 k-points, 6 steps): 15 s on 4 vCPUs (Intel Xeon)"}, {"method": "r²SCAN+D4", "program": "our DFT code", "values": {"formation energy": -0.474}, "volume_above_measured_percent": -0.7, "vCPU_hours": 0.077, "longest_run": "Our DFT code, r²SCAN+D4 relaxation (6 atoms, 845 k-points, 7 steps): 18 s on 4 vCPUs (Intel Xeon)"}, {"method": "r²SCAN+rVV10", "program": "our DFT code", "values": {"formation energy": -0.46, "cohesive energy": 7.33}, "volume_above_measured_percent": -0.5, "vCPU_hours": 0.12, "longest_run": "Our DFT code, r²SCAN+rVV10 relaxation (6 atoms, 845 k-points, 5 steps): 21 s on 4 vCPUs (AMD EPYC)"}, {"method": "r²SCAN+rVV10, corrected for spin–orbit coupling", "program": "our DFT code", "structure_from": "r²SCAN+rVV10", "spin_orbit_shift_from": {"formation energy": "r²SCAN+rVV10+SOC in our DFT code", "cohesive energy": "r²SCAN+rVV10+SOC in our DFT code"}, "values": {"formation energy": -0.434}, "vCPU_hours": 0.08, "longest_run": "Our DFT code, r²SCAN+rVV10+SOC single point with density of states (6 atoms, 400 k-points, 3,200-point k-mesh for the density of states): 18 s on 16 vCPUs (AMD EPYC)"}, {"method": "r²SCAN, corrected for spin–orbit coupling", "program": "our DFT code", "structure_from": "r²SCAN", "spin_orbit_shift_from": {"formation energy": "r²SCAN+SOC in our DFT code", "cohesive energy": "r²SCAN+SOC in our DFT code"}, "values": {"formation energy": -0.433}, "vCPU_hours": 0.062, "longest_run": "Our DFT code, r²SCAN+SOC single point with density of states (6 atoms, 400 k-points, 3,200-point k-mesh for the density of states): 14 s on 16 vCPUs (AMD EPYC)"}], "hybrid functionals": [{"method": "B3LYP", "program": "our DFT code", "values": {"formation energy": -0.409}, "volume_above_measured_percent": 1.5, "vCPU_hours": 0.7, "longest_run": "Our DFT code, B3LYP relaxation (6 atoms, 324 k-points, 5 steps): 70 s on 16 vCPUs (Intel Xeon)"}, {"method": "HSE06", "program": "our DFT code", "values": {"formation energy": -0.497}, "volume_above_measured_percent": -1.2, "vCPU_hours": 0.79, "longest_run": "Our DFT code, HSE06 relaxation (6 atoms, 324 k-points, 5 steps): 85 s on 16 vCPUs (Intel Xeon)"}, {"method": "HSE06+D3", "program": "our DFT code", "values": {"formation energy": -0.518}, "volume_above_measured_percent": -3.6, "vCPU_hours": 1.2, "longest_run": "Our DFT code, HSE06+D3 relaxation (6 atoms, 324 k-points, 7 steps): 3.0 min on 16 vCPUs (Intel Xeon)"}, {"method": "HSEsol", "program": "our DFT code", "values": {"formation energy": -0.514}, "volume_above_measured_percent": -2.4, "vCPU_hours": 0.61, "longest_run": "Our DFT code, HSEsol relaxation (6 atoms, 324 k-points, 6 steps): 49 s on 16 vCPUs (AMD EPYC)"}, {"method": "PBE0", "program": "our DFT code", "values": {"formation energy": -0.503}, "volume_above_measured_percent": -1.2, "vCPU_hours": 1.0, "longest_run": "Our DFT code, PBE0 single point (6 atoms, 324 k-points): 64 s on 16 vCPUs (Intel Xeon)"}, {"method": "r²SCAN0", "program": "our DFT code", "values": {"formation energy": -0.524}, "volume_above_measured_percent": -1.8, "vCPU_hours": 0.82, "longest_run": "Our DFT code, r²SCAN0 single point (6 atoms, 324 k-points, spin-polarised): 64 s on 16 vCPUs (AMD EPYC)"}, {"method": "r²SCANh", "program": "our DFT code", "values": {"formation energy": -0.485}, "volume_above_measured_percent": -0.8, "vCPU_hours": 0.76, "longest_run": "Our DFT code, r²SCANh single point (6 atoms, 324 k-points, spin-polarised): 76 s on 16 vCPUs (AMD EPYC)"}, {"method": "HSE06, corrected for spin–orbit coupling", "program": "our DFT code", "structure_from": "HSE06", "spin_orbit_shift_from": {"formation energy": "r²SCAN+SOC in our DFT code"}, "values": {"formation energy": -0.471}, "vCPU_hours": 0.058, "longest_run": "Our DFT code, r²SCAN+SOC single point with density of states (6 atoms, 400 k-points, 3,200-point k-mesh for the density of states): 13 s on 16 vCPUs (Intel Xeon)"}], "the RPA": [{"method": "RPA", "program": "VASP 6.6.1", "structure_from": "r²SCAN", "uncertainty_of_the_calculation": {"formation energy": 0.03, "cohesive energy": 0.06}, "notes": ["The RPA's orbitals, r²SCAN's and not PBEsol's, were chosen here partly because they matched measured energies and volumes slightly better, in tests that may have included this crystal."], "values": {"formation energy": -0.42, "cohesive energy": 6.78}}]}, "without_a_value": [{"methods": ["HSE06 in VASP"], "why": "Our set-up doesn't run it."}, {"methods": ["AM05 in VASP"], "why": "Our set-up doesn't run it."}, {"methods": ["LAK in VASP"], "why": "Our set-up doesn't run it."}, {"methods": ["PBEsol in VASP"], "why": "Our set-up doesn't run it."}, {"methods": ["SCAN in VASP"], "why": "Our set-up doesn't run it."}, {"methods": ["r²SCAN-L in VASP"], "why": "Our set-up doesn't run it."}, {"methods": ["OFR2 in VASP"], "why": "Our set-up doesn't run it."}, {"methods": ["AFQMC on cohesion, on r²SCAN in our DFT code"], "why": "Our set-up doesn't run it: AFQMC isn't set up for Re, for want of an atomic dataset with which its Hartree–Fock and RPA parts are known to be sound."}, {"methods": ["diffusion Monte Carlo on cohesion, on r²SCAN in our DFT code"], "why": "Our set-up doesn't run it: As it's set up here, diffusion Monte Carlo takes only an insulator without moments, and this crystal isn't one."}]}